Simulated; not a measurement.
{"material": "A free film of α-PbO₂-type (Pbcn) GeO2 with (110) faces, 3 layers of cations thick, at its crystal's own lattice, bare", "series": ["A free film of a compound in the phase α-PbO₂-type (Pbcn) with (110) faces, 3 layers of cations thick, at its crystal's own lattice, bare. What changes is the compound.", "A free film of α-PbO₂-type (Pbcn) GeO2 with (110) faces, at its crystal's own lattice, bare. What changes is the thickness."], "method": "Plane-wave PAW DFT in VASP 6.6.1, with static nuclei and a 600 eV cutoff, on a neutral periodic film of Ge12O24 with 14 Å of vacuum and a dipole correction. It was cut from the crystal's r²SCAN+rVV10 structure (indexed on a cell of 4.305, 5.324 and 4.773 Å at 90.0°, 90.0° and 90.0°), with a face of 4.773 × 6.847 Å at 90.0°. Energies are on a 3×2 k-mesh that is shifted off Γ. Levels are on a 4×2 one with Γ, which can miss a band's edge, and so are HSE06's energies, as differences from r²SCAN+rVV10's. One-shot HSE06 is HSE06's energy and levels on r²SCAN+rVV10's orbitals, without self-consistency. There is no vibrational energy, substrate or electrode. The learned potential PET-MAD, with an electrostatic term of ours, relaxed 357 arrangements of a face on 2 cuts of the crystal, with the inside held, and then 15 whole films. With its steps, r²SCAN+rVV10 relaxed 1 structure. No larger cell was searched, and no other phase unless the film fell into it. Every atom was free, with no symmetry. The other functionals' values are single points on that structure and on its crystal's. By our own marks, a film keeps its phase if at most a twentieth of its middle layers' bonds break, as few are new, and as vectors they lie within 0.35 Å of the crystal's on average. A bond that moves by over 1.2 Å counts as broken.", "known_errors": ["r²SCAN+rVV10's bare surface energies, as means over Wulff shapes, against 17 measured on oxides, nearly all by calorimetry on powders: 28% off on average (our mark is 25%), and 7 are too large in size; the changes between them are 79% off (mark 50%), and 37 of 49 go the right way. This missed our marks. The measurements disagree too: monoclinic ZrO2 has 3.45 J/m² by its heat of solution (Radha et al., 2009), and 1.93 by that of adsorbing water (Drazin and Castro, 2015).", "r²SCAN+rVV10's shifts of the outer atoms, against 18 from diffraction on TiO2, Al2O3, MgO and ZnO: 64% off on average (our mark is 40%), and 12 are too large in size; 16 of 18 have the right sign. This missed our marks.", "The crystals' ionisation energies in HSE06, one-shot or self-consistent, against 9 from photoemission on oxides and GaN: 7% off on average (our mark is 10%), and 3 are too large in size; the changes between them are 71% off (mark 50%), and 24 of 27 go the right way. This missed our marks.", "A search with twice the effort, from another seed, found a lower form, by over 0.02 J/m², in 0 of 40 bare films that keep their phase. The largest gain was 0.00 J/m², or 0% of their mean surface energy.", "The records give the forms so found, but a film with no such start may have missed as much.", "In PBEsol, Quantum ESPRESSO's energies for each area differ from VASP's by 1.1% on average, in 82 of our bare films.", "On average over the 15 of our bare GeO2 films that had both, one-shot HSE06 differs from self-consistent HSE06 by 0.5% in the energy for each area, +0.01 eV (+0.1%) in the ionisation energy and -0.02 eV (-0.6%) in the gap."], "thickness_at_the_crystal's_density_nm": 1.0, "r²SCAN+rVV10_phase": "Of the 36 bonds that its middle has as cut, it has broken 0, and it has made 0 new. As vectors they lie 0.10 Å from the crystal's. The coordination there is 6.0. So it keeps its phase.", "energies": {"about": "The film's energy over that of its crystal, for the area of its two faces, so it's their mean.", "surface_energy_J_per_m2": {"r²SCAN+rVV10": 1.688, "r²SCAN": 1.428, "PBEsol": 1.281, "LDA": 1.519, "one-shot HSE06": 1.277, "spread_as_percent_of_the_main_value": 24}, "the_compound's_usual_phase": "rutile (P4₂/mnm)", "the_film's_energy_over_that_phase's_crystal_meV_per_cation": {"r²SCAN+rVV10": 673.6, "r²SCAN": 594.2, "PBEsol": 533.5, "LDA": 607.7, "one-shot HSE06": 549.0}, "its_own_crystal's_part_of_that_meV_per_cation": {"r²SCAN+rVV10": 99.7, "r²SCAN": 108.8, "PBEsol": 98.0, "LDA": 91.3, "one-shot HSE06": 115.0}}, "r²SCAN+rVV10_stress": {"about": "The film's stress beyond its crystal's, as the mean of its two faces. It's positive where a face would shrink, and x is along the cell's first axis.", "surface_stress_N_per_m": {"xx": -2.42, "yy": -1.96, "xy": 0.0}}, "levels_eV": {"the_top's_vacuum_over_the_bottom's": {"r²SCAN+rVV10": 0.0, "r²SCAN": 0.0, "PBEsol": 0.0, "LDA": 0.0}, "about_the_edges": "Against the vacuum beside each face. The film's own edges are its last filled and first empty levels, wherever in the film they lie. The crystal's edges are those of the bulk, placed by the mean potential at the middle layers' cations, so they leave out surface states and confinement.", "the_film's_own_edges": {"r²SCAN+rVV10": {"top": {"ionisation_energy": 8.0, "electron_affinity": 5.57}, "bottom": {"ionisation_energy": 7.99, "electron_affinity": 5.57}, "gap": 2.42}, "one-shot HSE06": {"top": {"ionisation_energy": 8.91, "electron_affinity": 5.26}, "bottom": {"ionisation_energy": 8.9, "electron_affinity": 5.26}, "gap": 3.64}}, "the_crystal's_edges": {"r²SCAN+rVV10": {"top": {"ionisation_energy": 8.28, "electron_affinity": 5.5}, "bottom": {"ionisation_energy": 8.27, "electron_affinity": 5.49}, "gap": 2.78}, "one-shot HSE06": {"top": {"ionisation_energy": 9.12, "electron_affinity": 5.18}, "bottom": {"ionisation_energy": 9.11, "electron_affinity": 5.17}, "gap": 3.94}}}, "r²SCAN+rVV10_structure": {"about": "Coordinations are Hoppe's effective ones, with their weighted bond lengths. An anion's charge is Bader's, with its hydrogens'. A face's anions are those down to 1.2 Å under its outer layer of cations.", "space_group_within_0.05_A": "P2_1/c", "its_cut_leaves_two_like_faces": true, "the_crystal": {"coordination": 6.0, "bond_A": 1.89, "bader_charge_e": 2.59, "anions": ["8 O on 3 cations at 1.89 Å, -1.29 e"]}, "layers_of_cations_from_the_top": {"coordination": [5.4, 6.0, 5.4], "bond_A": [1.868, 1.885, 1.868], "bader_charge_e": [2.52, 2.59, 2.52]}, "spacings_between_them_A": [3.313, 3.312], "their_changes_from_the_crystal's_percent": [-1.0, -1.0], "each_face's_anions_and_any_foreign_ones_inside": {"top": ["2 O on 2 cations at 1.81 Å, -1.20 e", "4 O on 3 cations at 1.89 Å, -1.27 e"], "bottom": ["2 O on 2 cations at 1.81 Å, -1.20 e", "4 O on 3 cations at 1.89 Å, -1.27 e"]}, "cell_A": [[4.773, 0.0, 0.0], [0.0, 6.847, 0.0], [0.0, 0.0, 23.0]], "fractional_positions": {"O": "0.9435 0.7832 0.6954; 0.5553 0.2832 0.6954; 0.0743 0.4192 0.6662; 0.4244 0.9192 0.6662; 0.5719 0.6025 0.6316; 0.9269 0.1025 0.6316; 0.0731 0.7401 0.5907; 0.4256 0.2401 0.5907; 0.5792 0.8909 0.5522; 0.9195 0.3909 0.5522; 0.0789 0.0330 0.5184; 0.4199 0.5330 0.5184; 0.9198 0.7116 0.4816; 0.5789 0.2116 0.4816; 0.4195 0.8537 0.4478; 0.0792 0.3537 0.4478; 0.5731 0.5046 0.4093; 0.9257 0.0046 0.4093; 0.0719 0.6422 0.3684; 0.4269 0.1422 0.3684; 0.5743 0.8255 0.3338; 0.9244 0.3255 0.3338; 0.0553 0.9615 0.3046; 0.4434 0.4615 0.3046", "Ge": "0.2274 0.6693 0.6599; 0.2713 0.1693 0.6599; 0.7554 0.8559 0.6282; 0.7433 0.3559 0.6282; 0.2526 0.7780 0.5198; 0.2462 0.2780 0.5198; 0.7462 0.9665 0.4802; 0.7526 0.4665 0.4802; 0.2433 0.8887 0.3718; 0.2555 0.3887 0.3718; 0.7713 0.0754 0.3401; 0.7274 0.5754 0.3401"}}, "run_times": ["a crystal's r²SCAN+rVV10 relaxation in VASP, with steps from PET-MAD, 2 runs (6 to 12 atoms): 347 to 884 s each on 16 vCPUs (AMD EPYC).", "a search of the faces with the learned potential PET-MAD, 3 runs (36 atoms): 116 to 165 s each on 16 vCPUs (AMD EPYC, Intel Xeon).", "a film's r²SCAN+rVV10 relaxation in VASP, with steps from PET-MAD (36 atoms): 595 s on 16 vCPUs (Intel Xeon).", "relaxations with the learned potential PET-MAD (36 atoms): 19 s on 8 vCPUs (AMD EPYC).", "a film's single points in VASP, in r²SCAN+rVV10, r²SCAN, PBEsol and the LDA, with Bader's charges by critic2 (36 atoms): 936 s on 16 vCPUs (AMD EPYC).", "a film's one-shot HSE06 single point in VASP, after one in r²SCAN+rVV10 (36 atoms): 716 s on 16 vCPUs (AMD EPYC).", "a crystal's single points in VASP, in r²SCAN+rVV10, r²SCAN, PBEsol and the LDA, with Bader's charges by critic2, 3 runs (6 to 12 atoms): 267 to 441 s each on 16 vCPUs (AMD EPYC).", "a crystal's one-shot HSE06 single point in VASP, after one in r²SCAN+rVV10, 3 runs (6 to 12 atoms): 287 to 1,395 s each on 16 vCPUs (AMD EPYC, Intel Xeon)."]}